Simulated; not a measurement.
{"formula": "Ag2NiGaF7", "space_group": "Imma", "property": "surface energy and band edges", "of": {"face": "(0 1 1)", "terminations": ["Ag (out of AgNi2Ga), with 3 F at 1.92 Å beneath it as cut", "F, with 2 F at 0.37 Å, Ni2Ga (out of AgNi2Ga) at 0.63 Å and 2 F at 0.90 Å beneath it as cut"]}, "method": {"name": "r²SCAN+U (U = 2.4 eV on Ni) on a slab, with HSE06 for the band edges that are marked so", "program": "dft", "known_error": "Magnets with a gap are untested, and on ten faces of other crystals ionisation energies were on average 0.8 eV too low in r²SCAN and 0.4 eV off in HSE06, and up to 1.7 and 1.1 too low. No slab in those tests had a U."}, "notes": ["The slab was started in the crystal's magnetic order, and no other was tried at the face.", "The band edges are the crystal's own, and leave out the face's states in the gap, which either side may hold.", "The moments are sizes, for each element's outermost atoms, however deep those lie. Each is within a sphere whose radius is about 0.4 of its atom's shortest bond, so a change in that bond at the face changes the value by that alone.", "The cut isn't flat, but goes round some atoms.", "The cut breaks 10.8 Ag–F (2.37 to 2.60 Å), 4.3 Ni–F (2.00 Å) and 2.2 Ga–F (1.91 Å) bonds per nm², besides 10.8 Ag–F (2.79 to 2.87 Å) contacts, for the two new faces together.", "The slab's two sides differ, so its energy and stress are their means, and any pair of numbers is in the order of the terminations.", "With a U, the d or f electrons at a face may have several states, and no other was sought.", "The slab is bare and stoichiometric. A learned potential (PET-OMat) chose its cut and starting positions, from which r²SCAN+U relaxed it, with its middle held. A reconstruction may have been missed.", "The remaining notes are on the crystal's structure and ground state.", "In our tests on five chlorides and bromides, the gap in r²SCAN with a U was up to 1.5 eV too narrow. We have tested no fluoride, whose gap may be several eV too narrow.", "r²SCAN+U can choose the wrong magnetic order, or give one to a crystal that really has none."], "caution": "Some of these results are doubtful; see the notes after them.", "values": {"mean_surface_energy_J_per_m2": 0.64, "ionisation_energy_eV": [6.49, 6.66], "electron_affinity_eV": [4.41, 4.58], "ionisation_energy_hse06_eV": [7.55, 7.74], "electron_affinity_hse06_eV": [3.91, 4.1], "filled_surface_states_above_valence_top_eV": 0.17, "mean_tensile_surface_stress_averaged_over_directions_N_per_m": 0.8, "outer_atoms_move_out_from_slab_middle_A": [{"Ag": -1.22}, {"F": 0.04}], "moment_within_spheres_of_topmost_atoms_μB": [{"Ni": 1.75}, {"Ni": 1.72}], "their_moment_within_spheres_in_the_crystal_μB": [{"Ni": 1.75}, {"Ni": 1.75}]}, "structure": {"cell": {"a": 7.264, "b": 10.22, "c": 7.688}, "sites": [["Ag", "4a", 0, 0, 0], ["Ag", "4c", 0.25, 0.25, 0.25], ["Ni", "4d", 0.25, 0.25, 0.75], ["Ga", "4b", 0, 0, 0.5], ["F", "4e", 0, 0.25, 0.8532], ["F", "8h", 0, 0.0906, 0.2832], ["F", "16j", 0.1892, 0.114, 0.5715]], "relaxed_in": "r²SCAN+U (U = 2.4 eV on Ni)", "starting_structure": "a calculated one from the Materials Cloud three-dimensional crystals database, as copied in the data set Massive Atomic Diversity", "slab": {"atoms": 66, "thickness_A": 18.4, "surface_cell": {"a": 7.26, "b": 7.35, "gamma": 60.4}}}, "ground_state": {"method": "r²SCAN+U", "program": "dft", "energy_above_hull_meV_per_atom": 2, "magnetic_order": "antiferromagnetic"}, "notes_on_the_results": {"notes": ["Relaxing forms new Ag–F bonds of 2.10 Å in place of severed ones.", "It moves Ag atoms by up to 2.9 Å, so the values are of a face that has rearranged, and may no longer end as it was cut.", "Another cut of this face gives 0.54 J/m², as the mean of its two sides."]}, "run_times": {"this_property": ["The learned potential PET-OMat, first guess at the structure, which DFT may not use (22 atoms): 10 s on 4 vCPUs (Intel Xeon).", "The learned potential PET-OMat, screening and relaxations of candidate slabs, 5 runs: from 2.3 min (at most 96 atoms, 1 face) to 6.9 min (at most 96 atoms, 11 faces) on 16 vCPUs, summing to 20 min.", "r²SCAN+U single point, 31 runs (spin-polarised): from 13 s (22 atoms, 45 k-points) to 10 min (66 atoms, 64 k-points, cell with vacuum) on 16 vCPUs, summing to 75 min.", "r²SCAN+U single point (22 atoms, 36 k-points, spin-polarised): 28 s on 4 vCPUs (AMD EPYC).", "r²SCAN+U relaxation in a fixed cell, 8 runs (spin-polarised, cell with vacuum): from 69 s (44 atoms, 9 k-points, 6 steps) to 7.8 min (132 atoms, 6 k-points, 6 steps) on 16 vCPUs (AMD EPYC), summing to 26 min.", "r²SCAN+U single point with band energies, 4 runs (spin-polarised, cell with vacuum): from 2.6 min (66 atoms, 9 k-points, bands at 20 k-points) to 9.4 min (132 atoms, 6 k-points, bands at 17 k-points) on 16 vCPUs, summing to 21 min.", "r²SCAN+U single point with band energies (22 atoms, 3×3×3 k-mesh, bands at 1 k-point, spin-polarised): 19 s on 4 vCPUs (AMD EPYC).", "HSE06 single point with band energies (22 atoms, 3×3×3 k-mesh, bands at 2 k-points, spin-polarised): 59 s on 16 vCPUs (AMD EPYC).", "HSE06 single point, 4 runs (spin-polarised, cell with vacuum): from 1.9 min (44 atoms, 4 k-points) to 12 min (66 atoms, 6 k-points) on 16 vCPUs (AMD EPYC), summing to 20 min.", "Together these used 43 vCPU-hours.", "These runs were for 7 cuts of its faces together."]}}